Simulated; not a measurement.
{"formula": "RbNa2GaP2", "space_group": "Ibam", "property": "orbital make-up of the electronic states", "method": {"name": "r²SCAN+rVV10, with Löwdin's projections of the states", "program": "our DFT code", "known_error": "In our tests on 61 crystals, our DFT code and VASP agreed within 0.05 eV on a centre and 1 point on a share nine times in ten, but another choice of orbitals often changes a share by 10 to 60% of itself, and typically moves a centre by 0.1 eV, or by 0.3 for an early metal's d and 0.7 for a metal's p."}, "notes": ["Our DFT code projects the states on free atoms' orbitals, made orthogonal by Löwdin's method, and our own script averages over energy, so counts and shares are approximate.", "A shell's centre is the mean energy of the middle 80% of its filled states, over all its element's atoms, and its marks are the means around their 10% and 90% points. Its count includes its share of the bonds, so a formally empty shell has one too.", "Energies are from the valence-band top, and states are counted down to −17 eV. A shell may have gaps between its marks, so its centre is a mean and needn't be a level. Weight in a distant band can pull a mark far out, and the centre too.", "The shares of the highest filled and the lowest empty state are means over any states that are degenerate with them. Those within 0.3 eV can differ, since a flatter band nearby can outweigh that state.", "These states are calculated without spin–orbit coupling, which would split Rb 4p.", "The remaining notes are on the crystal's structure and ground state.", "The gap in r²SCAN+rVV10 is typically 20 to 30% too narrow, by our tests."], "caution": "Some of these results are doubtful; see the notes after them.", "structure": {"cell": {"a": 8.299, "b": 11.165, "c": 6.631}, "sites": [["Rb", "4a", 0, 0, 0.25], ["Na", "8j", 0.161, 0.3139, 0], ["Ga", "4b", 0.5, 0, 0.25], ["P", "8j", 0.1644, 0.6025, 0]], "relaxed_in": "r²SCAN+rVV10", "starting_structure": "a calculated one from the Open Quantum Materials Database"}, "values": {"filled_shells": {"Rb 4p": {"electrons_per_atom": 6.0, "centre_eV": -12.32, "lower_mark_eV": -12.9, "upper_mark_eV": -11.9}, "Ga 4s": {"electrons_per_atom": 1.0, "centre_eV": -6.78, "lower_mark_eV": -11.0, "upper_mark_eV": -4.1}, "Ga 4p": {"electrons_per_atom": 2.0, "centre_eV": null, "lower_mark_eV": null, "upper_mark_eV": -1.2}, "P 3p": {"electrons_per_atom": 4.3, "centre_eV": -1.58, "lower_mark_eV": -4.3, "upper_mark_eV": -0.4}}, "shares_within_0.3_eV_of_the_valence_band_top_percent": {"P 3p": 93, "Ga 4p": 1, "the rest": 6}, "shares_within_0.3_eV_of_the_conduction_band_bottom_percent": {"Ga 4s": 21, "P 3p": 17, "Ga 4p": 4, "the rest": 58}, "shares_of_the_highest_filled_state_percent": {"P 3p": 97, "the rest": 3}, "shares_of_the_lowest_empty_state_percent": {"Ga 4s": 2, "P 3p": 1, "the rest": 97}}, "ground_state": {"method": "r²SCAN+rVV10", "program": "our DFT code", "energy_above_hull_meV_per_atom": 80, "magnetic_order": "none"}, "notes_on_the_results": {"notes": ["Part of Ga 4p lies far down, among the s bands, which pull its lower mark down to −9.9 eV, and can pull its centre too, which comes out at −4.54 eV, so neither is given as a value.", "The highest energy at which Rb 4p holds most of the states is −11.62 eV, and the next band begins 0.40 eV above that.", "The rest of the states lies in shells that aren't named, such as most elements' outer s, or in no orbital, as between the atoms. At the conduction-band bottom it is so large that the named shells are a poor description. Most metals' empty p shells aren't projected on, so their neighbours' counts and shares take in part of that weight."]}, "run_times": {"this_property": ["Our DFT code, r²SCAN+rVV10 single point with density of states (12 atoms, 5×5×5 k-mesh, 11×11×11 k-mesh for the density of states): 48 s on 16 vCPUs (Intel Xeon)."]}}